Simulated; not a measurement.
{"formula": "Sc4Co2IrCu", "space_group": "R-3m", "property": "magnetic ground state among collinear orders", "method": {"name": "r²SCAN", "program": "dft", "known_error": "On metals of V to Ni other than oxides and halides in our tests, it told rightly whether a magnet has a net moment or is an antiferromagnet in 82 of 96, made strong magnets' net moments 14% too large on average, and gave moments to 13 of 22 that have no magnetic order. Its competing phases and elements may have used any of our builds. Put on one zero, their energies agreed within 0.13 meV per atom in nine of ten, but about one magnetic run in fifty ended in another state."}, "notes": ["The moments are spins alone, and a site's is that within a sphere whose radius is about 0.4 of its atom's shortest bond.", "The values with spin–orbit coupling rest on a further run, with no atom moved and the spins started along c. All the others leave it out.", "r²SCAN puts the magnetic metals Cr, Fe and Co too low in energy beside many of their compounds, so one that has been made can seem unstable, most of all where that element is among its competing phases.", "Plain r²SCAN's moments in the antiferromagnetic metals that we tested were about right where the measured ones are large, but 1 to 2 μB too high where those are about 2 μB or less. Plain r²SCAN also gives moments, small or large, to many metals that have no magnetic order."], "caution": "Some of these results are doubtful; see the notes after them.", "structure": {"cell": {"a": 4.521, "c": 22.203}, "sites": [["Sc", "6c", 0, 0, 0.1233], ["Sc", "6c", 0, 0, 0.3737], ["Co", "6c", 0, 0, 0.25], ["Ir", "3a", 0, 0, 0], ["Cu", "3b", 0, 0, 0.5]], "relaxed_in": "r²SCAN", "starting_structure": "a calculated one from the Alexandria database"}, "values": {"magnetic_order": "antiferromagnetic", "kind_of_order_is_decided_in_this_method": true, "net_moment_μB_per_formula_unit": 0.0, "site_moments_μB": {"Co": [1.45, -1.45], "Ir": [0.06, -0.06]}, "with_spin_orbit": {"sizes_of_spin_moments_μB": {"Co": 1.45}}, "without_it_on_the_same_k_points": {"sizes_of_spin_moments_μB": {"Co": 1.45}}, "list_of_orders": [{"order": "the ground state's order (spins opposed in 2/3 of the Co–Co pairs at 4.52 Å)", "energy_meV_per_magnetic_atom": -34}, {"order": "parallel spins", "energy_meV_per_magnetic_atom": 0}, {"order": "spins opposed in 1/4 of the Co–Co pairs at 4.52 Å", "energy_meV_per_magnetic_atom": 16.3}, {"order": "spins opposed in 7/12 of the Co–Co pairs at 4.52 Å", "energy_meV_per_magnetic_atom": 18.7}]}, "ground_state": {"method": "r²SCAN", "program": "dft", "energy_above_hull_meV_per_atom": 21}, "notes_on_the_results": {"notes": ["By their coarse meshes of k-points, the list's energies can be several meV off.", "Spins are opposed in 2/3 of the Co–Co pairs at 4.52 Å and in none at 6.40 Å. The spins form alternating (110) layers, 2.3 Å apart.", "This is the lowest state found from nine collinear starts. The list's distances and energies, per Co, are from rougher runs with fewer k-points, on the structure relaxed from parallel spins. With the full k-points, and relaxed only where that promised a gain, this state lies 29 meV per Co below parallel spins. Relaxing this order promised next to no gain, so its structure is the one to which the parallel start relaxed. The list leaves out further states, from +24 up."]}}